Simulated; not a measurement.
{"formula": "CoTi(PO4)2", "space_group": "P1", "property": "Bader charges", "method": {"name": "r²SCAN+U (U = 2.3 eV on Co and 1.4 eV on Ti), with Bader's analysis of the density", "program": "our DFT code", "known_error": "In our tests on over 100 crystals, our DFT code's and VASP's mean charges of an element differed by 0.01 e in the median, and by about 0.3 e at most, in perchlorates, where our DFT code's match a calculation with all the electrons."}, "notes": ["Sites are numbered by element in the order of the structure's list, and are given only where an element's atoms differ by 0.05 e or more.", "A Bader charge is not an oxidation state: in a salt it's usually smaller, and in an alloy it also counts how the atoms share the space.", "Our own script averages the atoms' charges, and gives any maximum of the density on a bond between two like atoms of a non-metal or metalloid to those atoms.", "The remaining notes are on the crystal's structure and ground state.", "In our tests on oxides, the gap in r²SCAN with a U missed measured ones by 0.5 eV on average, and was about as often too wide as too narrow.", "r²SCAN+U can choose the wrong magnetic order, or give one to a crystal that really has none.", "With a U, an order of the d orbitals can distort a crystal far more than it really does."], "caution": "The crystal's structure or ground state is in some doubt; see the notes after the results.", "values": {"mean_charges_e": {"Co": 1.52, "Ti": 2.48, "P": 3.9, "O": -1.48}, "charges_of_unlike_sites_e": {"O1": -1.52, "O2": -1.48, "O3": -1.43, "O4": -1.53, "O5": -1.49, "O6": -1.52, "O7": -1.42, "O8": -1.53, "O9": -1.48, "O10": -1.49, "O11": -1.42, "O12": -1.44, "O13": -1.48, "O14": -1.49, "O15": -1.44, "O16": -1.44, "O17": -1.48, "O18": -1.48, "O19": -1.44, "O20": -1.44, "O21": -1.52, "O22": -1.48, "O23": -1.53, "O24": -1.44}, "mean_basin_volumes_Å3": {"Co": 10.1, "Ti": 6.8, "P": 2.8, "O": 15.1}}, "structure": {"cell": {"a": 8.444, "b": 8.447, "c": 8.456, "alpha": 60.84, "beta": 60.92, "gamma": 60.99}, "sites": [["Co", "1a", 0, 0, 0], ["Co", "1a", 0.1379, 0.1357, 0.1435], ["Co", "1a", 0.4976, 0.4983, 0.5022], ["Ti", "1a", 0.352, 0.3504, 0.3541], ["Ti", "1a", 0.6425, 0.6416, 0.6455], ["Ti", "1a", 0.8555, 0.8529, 0.8571], ["P", "1a", 0.0437, 0.7431, 0.457], ["P", "1a", 0.2446, 0.5403, 0.953], ["P", "1a", 0.4551, 0.0416, 0.7476], ["P", "1a", 0.542, 0.9498, 0.2463], ["P", "1a", 0.7444, 0.4529, 0.0467], ["P", "1a", 0.9494, 0.2437, 0.5439], ["O", "1a", 0.0431, 0.8989, 0.2655], ["O", "1a", 0.0847, 0.7391, 0.9443], ["O", "1a", 0.1153, 0.309, 0.4958], ["O", "1a", 0.1854, 0.3874, 0.9809], ["O", "1a", 0.2415, 0.5832, 0.4436], ["O", "1a", 0.2637, 0.0396, 0.9042], ["O", "1a", 0.31, 0.4926, 0.1185], ["O", "1a", 0.39, 0.9784, 0.1852], ["O", "1a", 0.4069, 0.571, 0.7559], ["O", "1a", 0.441, 0.2396, 0.5878], ["O", "1a", 0.4937, 0.1148, 0.3127], ["O", "1a", 0.5184, 0.8875, 0.6628], ["O", "1a", 0.5702, 0.7524, 0.4091], ["O", "1a", 0.5839, 0.439, 0.2436], ["O", "1a", 0.6178, 0.9963, 0.8138], ["O", "1a", 0.6614, 0.5164, 0.891], ["O", "1a", 0.7407, 0.9417, 0.0864], ["O", "1a", 0.752, 0.4052, 0.5746], ["O", "1a", 0.8113, 0.6148, 0.0023], ["O", "1a", 0.8891, 0.6585, 0.52], ["O", "1a", 0.8999, 0.2607, 0.0469], ["O", "1a", 0.9423, 0.0823, 0.7417], ["O", "1a", 0.9762, 0.1845, 0.3915], ["O", "1a", 0.9986, 0.8087, 0.6199]], "relaxed_in": "r²SCAN+U (U = 2.3 eV on Co and 1.4 eV on Ti)", "starting_structure": "a calculated one from the Materials Project"}, "ground_state": {"method": "r²SCAN+U", "program": "our DFT code", "energy_above_hull_meV_per_atom": 22, "magnetic_order": "ferrimagnetic", "kind_of_order_is_decided_in_this_method": false}, "notes_on_the_results": {"notes": ["The remaining notes are on the crystal's structure and ground state.", "The crystal's structure is within 0.1 Å of space group R3.", "The crystal's relaxation began in space group R3 with 36 atoms in the primitive cell, and didn't keep that symmetry.", "The magnetic order is undecided, since the lowest states are too close to rank with confidence."]}, "run_times": {"this_property": ["Our DFT code, r²SCAN+U single point with Bader charges (36 atoms, 144 k-points, spin-polarised): 3.0 min on 16 vCPUs (AMD EPYC)."]}}